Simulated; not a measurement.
{"formula": "Cr2RuC", "space_group": "R3m", "property": "optical response and colour of a metal", "method": {"name": "r²SCAN", "program": "dft", "known_error": "In our tests on 21 metals, its reflectance near 633 nm missed the measured one by 4 percentage points in the median, but by 19 to 28 in copper, TiN and AuAl₂, and in an earlier test by 38 in VN."}, "notes": ["The spectrum is that of independent particles, without local fields or spin–orbit coupling. The free electrons' damping isn't calculated, but taken as 0.1 eV. The transitions between bands are smeared by 0.1 eV, and their lifetimes, which would smooth peaks and dips, are left out.", "A reflectance is a flat surface's at normal incidence, and the colour is that of its mirror reflection in daylight. They and ε are means over polarisations. The film is free-standing and has that mean ε, and the sunlight is AM1.5G. The sphere is far smaller than the wavelength, and a value for a range is a mean over photon energy.", "These are the figures of the magnetic order that is given, and can change much with that order. The plasma energy and colour can be far off if the moments are false. Its magnetic order, with its orbitals, has less symmetry than the structure, and so adds to any difference between polarisations. Domains, or warmth, would average that part out.", "The lowest plasmon is taken as the first energy at which ε₁ rises through zero with an ε₂ under 2, or under 5 if that zero is sharp. The strongest peak of energy loss can lie far higher. Over 8 eV ε₁ often grazes zero, so the plasmon can be many eV wide, and another zero could have counted. Its energy hasn't been tested against measurement.", "The remaining notes are on the crystal's structure and ground state.", "r²SCAN puts the magnetic metals Cr, Fe and Co too low in energy beside many of their compounds, so one that has been made can seem unstable, most of all where that element is among its competing phases.", "r²SCAN can give a metal moments that are too large, or that the real one lacks, and can choose the wrong order."], "caution": "The crystal's structure or ground state is in some doubt; see the notes after the results.", "structure": {"cell": {"a": 2.782, "c": 19.197}, "sites": [["Cr", "3a", 0, 0, 0], ["Cr", "3a", 0, 0, 0.2164], ["Ru", "3a", 0, 0, 0.4411], ["C", "3a", 0, 0, 0.6064]], "relaxed_in": "r²SCAN", "starting_structure": "a calculated one from the Alexandria database"}, "values": {"unscreened_plasma_energy_of_free_electrons_eV": 3.37, "least_unscreened_plasma_energy_over_polarisations_eV": 2.48, "polarisation_of_plasmon_and_onset": "across c", "lowest_plasmon_eV": 11.81, "interband_onset_eV": null, "reflectance_percent": {"450 nm": 68, "550 nm": 69, "633 nm": 68, "650 nm": 68}, "permittivity_at_633_nm": {"ε1": -5.4, "ε2": 47}, "interband_ε2": {"0.5 eV": 104, "0.75 eV": 68, "1 eV": 61, "1.25 eV": 56, "1.5 eV": 55, "2 eV": 46, "3 eV": 22, "5 eV": 9.9}, "plasmonic_quality_−ε1/ε2_at_633_nm": 0.12, "colour_CIELAB": {"L*": 86, "a*": 0, "b*": 1, "C*": 1}, "sunlight_absorbed_by_an_opaque_piece_percent": 32, "daylight_through_a_10_nm_film_percent": 9, "width_of_hyperbolic_range_eV": 0.0, "absorption_of_a_small_sphere_in_water_um2_per_um3": {"400 to 700 nm": 7.9, "700 to 1350 nm": 2.4}, "mean_interband_ε2_from_800_to_2500_nm": 65}, "ground_state": {"method": "r²SCAN", "program": "dft", "energy_above_hull_meV_per_atom": 70, "magnetic_order": "antiferromagnetic"}, "notes_on_the_results": {"notes": ["The free electrons' plasma energy is 3.37 eV (3.7 across c and 2.5 along c). The plasmon is given for light polarised across c, where the crystal conducts best. That polarisation's ε₁ first rises through zero at 0.68 eV, but with an ε₂ of 72 that is too damped to count as a plasmon. The lowest zero that is sharp, or has little loss, is the plasmon at 11.81 eV.", "For light polarised across c, the ε₂ of the transitions between bands is already over 1 at 0.3 eV, the lowest energy that is looked at, so no onset is given. A clear window, in which it stays under 1 just above the plasmon, is looked for only where the plasmon lies under 5 eV.", "The absorption of a small sphere of it in water has no strong, clear peak between 0.5 and 5 eV, but rises to 54 μm² per μm³ by 5 eV. The sphere's plasmon needs ε₁ near −3.5 and a small ε₂.", "From 1.45 eV to 1.93 eV, ε₁ is negative for one polarisation and positive for another, and that is the widest of several such stretches. But to count as hyperbolic it has to be larger in size than ε₂ in both, and no such range is 0.05 eV wide. Within that stretch it comes nearest at 1.70 eV, where ε is 6.1 + 57i across c and −8.8 + 52i along c.", "The remaining notes are on the crystal's structure and ground state.", "In its magnetic order, a distortion strains the crystal by up to 0.2% and shifts atoms by up to 0.01 Å, which is averaged out in the structure that is given."]}, "run_times": {"this_property": ["r²SCAN single point with independent-particle optics (8 atoms, 1,050 k-points, 110 bands, k·p interpolation between the k-points, spin-polarised): 1.9 min on 16 vCPUs (AMD EPYC)."]}}